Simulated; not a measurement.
{"formula": "NaCaMn3Si5O14(OH)", "space_group": "P-1", "property": "band gap", "method": {"name": "HSE06, without phonons or spin–orbit coupling", "program": "dft"}, "notes": ["Whether the gap is direct is judged in the zone of the magnetic cell, which is twice as large as the crystal's primitive cell and folds its bands.", "Excitations within a partly filled d shell can absorb light far below this gap.", "The remaining notes are on the crystal's structure and ground state.", "r²SCAN+U can choose the wrong magnetic order, or give one to a crystal that really has none."], "values": {"band_gap_eV": 4.6, "gap_type": "direct", "least_direct_gap_eV": 4.6, "sizes_of_the_largest_moments_within_atomic_spheres_μB": {"Mn": 4.29}}, "structure": {"cell": {"a": 6.778, "b": 7.702, "c": 11.708, "alpha": 106.85, "beta": 92.27, "gamma": 94.14}, "sites": [["Na", "2i", 0.1278, 0.3237, 0.3518], ["Ca", "2i", 0.2182, 0.7724, 0.9739], ["Mn", "2i", 0.3266, 0.9623, 0.2657], ["Mn", "2i", 0.3783, 0.1961, 0.5608], ["Mn", "2i", 0.437, 0.405, 0.8503], ["H", "2i", 0.0372, 0.0886, 0.4228], ["Si", "2i", 0.0752, 0.5455, 0.171], ["Si", "2i", 0.1447, 0.7339, 0.4422], ["Si", "2i", 0.1923, 0.0048, 0.7768], ["Si", "2i", 0.2856, 0.1969, 0.0505], ["Si", "2i", 0.3771, 0.6571, 0.6465], ["O", "2i", 0.0194, 0.0095, 0.292], ["O", "2i", 0.0608, 0.1799, 0.5076], ["O", "2i", 0.0732, 0.5843, 0.3165], ["O", "2i", 0.1213, 0.3252, 0.1269], ["O", "2i", 0.1408, 0.4562, 0.8876], ["O", "2i", 0.1641, 0.0753, 0.9222], ["O", "2i", 0.2118, 0.6135, 0.5302], ["O", "2i", 0.2523, 0.6788, 0.1475], ["O", "2i", 0.2613, 0.7939, 0.7576], ["O", "2i", 0.3188, 0.8827, 0.4356], ["O", "2i", 0.3394, 0.0449, 0.1114], ["O", "2i", 0.3644, 0.1253, 0.7348], ["O", "2i", 0.4192, 0.4728, 0.6774], ["O", "2i", 0.4306, 0.2324, 0.3843], ["O", "2i", 0.4677, 0.3262, 0.0291]], "relaxed_in": "r²SCAN+U (U = 1.7 eV on Mn)", "starting_structure": "a calculated one from the Materials Project"}, "ground_state": {"method": "r²SCAN+U", "program": "dft", "energy_above_hull_meV_per_atom": 0, "band_gap_eV": 3.61, "magnetic_order": "antiferromagnetic"}, "notes_on_the_results": {"on_the_method": {"known_error": "We have no test on such salts of divalent manganese, and in our tests on ten ionic halides without moments, to which it gave 4 to 6 eV, HSE06 was 1.1 to 2.6 eV narrower than the measured band gap."}}, "run_times": {"this_property": ["HSE06 single point with band energies (104 atoms, 6 k-points, bands at 3 k-points, spin-polarised): 2.5 min on 32 vCPUs (AMD EPYC)."]}}